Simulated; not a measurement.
{"fragment": "SiI4", "formula": "SiI4", "face": "Mo(321)", "about": "Part of a network of reactions for the thermal atomic layer deposition of Mo on itself. The slab was cut from the crystal at rev-vdW-DF2's lattice (a = 3.149 Å), and is 8.2 Å thick, with its lowest 45% of atoms held. It has narrow (110) terraces, between close-packed steps. In rev-vdW-DF2's tests of this slab with Cl, CO and an adatom, a finer k-mesh than the energies' moved an energy of adsorption by up to 0.02 eV (0.9%), a wider cell (where the site was the same) by 0.010 eV (0.5%), and more held layers by 0.007 eV (0.4%), where the percentages are of those energies' mean size.", "method": "Plane-wave PAW DFT. rev-vdW-DF2 made the structures and vibrations, from starts that learned potentials proposed, and r²SCAN+rVV10, optB88-vdW and RPBE are single points on those structures. optB88-vdW is close kin to rev-vdW-DF2, so their agreement shows little, and RPBE has no dispersion, so it binds large fragments too weakly. A star marks what is adsorbed. Each fragment is alone in its cell on a clean face, where a film that grows is crowded and rough. Energies are electronic, with no zero-point energy unless they say so. The slab is Mo66, with its lowest 30 atoms held, in a cell of 1.11 nm² by 27.5 Å, with a dipole correction. Its k-mesh is 2×2 shifted for structures and 3×3 for energies, which are extrapolated from a Gaussian smearing of 0.2 eV. Each energy had a search for lower electronic states. rev-vdW-DF2's also tested for a magnet, and the other methods have spin only where it found one. Free molecules and solids were relaxed in rev-vdW-DF2 too, in cells and meshes of their own, and each method has one cutoff for them and the slab. Atoms count as bonded within 1.22 times the sum of their covalent radii plus 0.1 Å, and hollows of different stacking aren't told apart. Wavenumbers are with the slab held still, so by the reduced mass the stretch of a bond to one of its atoms is too low, by up to about half where that atom is much the lighter.", "search": "The learned potential PET-MAD relaxed 112 starts, which were made by bringing the free molecule down onto the face, so a form that lies behind a barrier isn't among them. It then tried 96 changes to the lowest. Another learned potential relaxed 144 more starts. DFT relaxed 5 of the proposed structures.", "known_errors": ["Against 9 binding energies of H, O and small molecules on Ru, Rh and Ir, derived from measurements, the mean absolute error was 0.33 eV (29% of the mean size) in rev-vdW-DF2, 0.49 (43%) in r²SCAN+rVV10, 0.33 (29%) in optB88-vdW and 0.29 (25%) in RPBE. In rev-vdW-DF2, all of them were too strong. RPBE's error is mostly that of NH₃ and two alkanes, which it binds too weakly or not at all. In rev-vdW-DF2, 7 differences between them of over 0.2 eV (0.61 on average) were 25% off, and 100% had the right sign. So rev-vdW-DF2 missed our pass mark (0.2 eV and 25%, with differences under 50% off and 85% right in sign). Trends between faces are barely tested. No measured case had a halogen, a precursor or a large ligand, or was on Mo or a compound.", "A random 75 early fragments were searched again, about three times as hard and from another seed. In rev-vdW-DF2 that found a state over 0.1 eV lower (3% of a mean formation energy) in 6 of them, by at most 0.8 eV. The larger ones among them had had about 50 to 65 starts on PET-MAD, where later ones have 112."], "first_starts_that_became_something_else_on_PET-MAD": {"SiI* + 3 I*": 58, "4 I* + Si*": 45, "SiI3* + I*": 4}, "outcome": "No minimum was found in which it stays whole. In rev-vdW-DF2 the lowest of its starts relaxed to 4 I* + Si*.", "run_times": ["a search for a fragment's poses with the learned potential PET-MAD (71 atoms): 776 s on 16 vCPUs (AMD EPYC).", "relaxations with a learned potential, and not DFT (71 atoms): 47 s on one shared H100.", "rev-vdW-DF2 relaxation of a slab, 6 runs (66 to 71 atoms): 29 to 1,863 s each on 16 vCPUs (AMD EPYC, Intel Xeon).", "rev-vdW-DF2 single point on a slab, with a search for lower electronic states, 2 runs (66 atoms): 27 to 326 s each on 16 vCPUs (AMD EPYC).", "r²SCAN+rVV10 single point on a slab, with a search for lower electronic states (66 atoms): 185 s on 16 vCPUs (AMD EPYC).", "optB88-vdW single point on a slab, with a search for lower electronic states (66 atoms): 40 s on 16 vCPUs (AMD EPYC).", "RPBE single point on a slab, with a search for lower electronic states (66 atoms): 35 s on 16 vCPUs (AMD EPYC)."]}